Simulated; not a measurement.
{"material": "amorphous Mg₀.₈Al₀.₂O₁.₁ on SiGe₃", "family": "amorphous insulators on silicon, germanium and other cubic channels", "design": {"channel": "SiGe3", "host": "Mg", "guest": "Al", "share": 0.2, "nitrogen": 0}, "what": "one cell of amorphous Mg₀.₈Al₀.₂O₁.₁", "formula": "Al12Mg48O66", "method": "Quenched from the melt with the learned potential PET-MAD, which also gave the vibrations, and relaxed with its cell in r²SCAN (our DFT code). The gap with vibrations is from one snapshot, so its difference from the gap at rest is noisy. A gap is at Γ. It passes over one filled level for every 20 anions, and up to as many empty ones that are spread over fewer than ten atoms. The optical permittivity is from r²SCAN in VASP.", "check_against_measurements": {"summary": "This method failed its check, against internal photoemission from one group on 12 channels and photoemission from seven groups on silicon. Between channels, a change in the insulator's conduction edge over the channel's valence edge was 0.68 eV off (root mean square), where 0.5 was allowed and predicting no change gives 0.70. A change of insulator was 0.69 eV off for electrons, against 0.64, and 0.87 for holes, against 0.92. Without silica, both were about twice as far off as predicting no change. Against internal photoemission, the conduction edges of insulators other than silica lay 0.5 eV too low on silicon, on average, and 0.5 eV too high on germanium. Barriers for holes were 0.7 eV too high on average, and Al₂O₃'s and HfO₂'s on silicon 0.9 to 2.3 eV too high. Nine of the alloy channels weren't compared, SiGe among them. The channel's gap, which the barrier for electrons subtracts, is unchecked, as are the density, the permittivity and the bonds.", "properties": {}}, "caveats": ["By our own rule, a cell is partly crystallised if its cations' strongest Bragg peak is over half a perfect crystal's. Glassy ones have 0.15 to 0.4 of it, and some lie between.", "The hybrid's gaps of these glasses can miss those of real films by about 2 eV either way. Silica's is 9.9 eV against a measured 8.9 (Afanas'ev and Stesmans, 2000)."], "quench_ps": 14.1, "partly_crystallised": false, "density_g_cm3": 2.918, "optical_permittivity_zz": 2.826, "gap_ev": {"r2scan": 3.578, "hse06": 4.56, "dielectric_dependent_pbe0": 6.281, "dielectric_dependent_pbe0_with_vibrations": 6.13}, "cations": {"Al": {"anions_around": 4.167, "median_bond_angstrom": 1.78}, "Mg": {"anions_around": 4.562, "median_bond_angstrom": 2.02}}, "largest_force_left_ev_angstrom": 0.054, "structure_from_learned_potential": {"lattice_angstrom": [[11.303, 0.0, 0.0], [0.0, 11.303, 0.0], [0.0, 0.0, 11.303]], "sites_fractional": [["O", 0.8897, 0.76, 0.523], ["Mg", 0.695, 0.5414, 0.8471], ["O", 0.4696, 0.6946, 0.657], ["Mg", 0.1393, 0.5065, 0.0673], ["O", 0.1679, 0.9138, 0.9733], ["O", 0.3792, 0.175, 0.6335], ["O", 0.4328, 0.7908, 0.9244], ["O", 0.1659, 0.7362, 0.3192], ["Al", 0.9535, 0.9209, 0.7847], ["Mg", 0.905, 0.5136, 0.975], ["O", 0.704, 0.4654, 0.1818], ["O", 0.7747, 0.1703, 0.788], ["O", 0.7682, 0.4091, 0.9509], ["O", 0.3861, 0.0555, 0.9281], ["Mg", 0.5506, 0.1031, 0.977], ["O", 0.115, 0.4049, 0.4525], ["Mg", 0.6892, 0.6317, 0.1172], ["O", 0.0942, 0.2122, 0.2898], ["Al", 0.1683, 0.1181, 0.1918], ["Mg", 0.1239, 0.5657, 0.3695], ["Al", 0.9936, 0.4624, 0.7629], ["Mg", 0.9899, 0.2677, 0.1389], ["Mg", 0.2127, 0.2467, 0.6803], ["Mg", 0.0678, 0.2666, 0.8968], ["Mg", 0.6956, 0.9411, 0.764], ["Al", 0.4317, 0.0739, 0.7555], ["O", 0.0599, 0.0067, 0.1765], ["Mg", 0.2116, 0.3311, 0.3367], ["Mg", 0.8419, 0.8245, 0.0503], ["Mg", 0.6567, 0.1432, 0.6544], ["O", 0.899, 0.9486, 0.9326], ["O", 0.5485, 0.0544, 0.1495], ["O", 0.5228, 0.1996, 0.8183], ["O", 0.4563, 0.5622, 0.1792], ["Mg", 0.3347, 0.6734, 0.2509], ["O", 0.4284, 0.7219, 0.3935], ["O", 0.0149, 0.3101, 0.7224], ["O", 0.9816, 0.4453, 0.1238], ["O", 0.3118, 0.0745, 0.2036], ["Mg", 0.6603, 0.4492, 0.5804], ["Mg", 0.218, 0.0289, 0.8515], ["O", 0.4, 0.2998, 0.1111], ["O", 0.6926, 0.7698, 0.7738], ["O", 0.7858, 0.0053, 0.1973], ["Mg", 0.8145, 0.9271, 0.5157], ["Mg", 0.4486, 0.1864, 0.2324], ["Mg", 0.8629, 0.6851, 0.6887], ["Mg", 0.1925, 0.4767, 0.5836], ["O", 0.6089, 0.2815, 0.5717], ["Mg", 0.1193, 0.7011, 0.6545], ["O", 0.8306, 0.2744, 0.2057], ["O", 0.6346, 0.8194, 0.5202], ["O", 0.5545, 0.003, 0.6847], ["Mg", 0.8577, 0.44, 0.279], ["O", 0.6748, 0.9928, 0.926], ["Mg", 0.4684, 0.3273, 0.7054], ["O", 0.9533, 0.9743, 0.4001], ["O", 0.3533, 0.2412, 0.3899], ["Mg", 0.5545, 0.975, 0.5028], ["Mg", 0.4164, 0.5984, 0.5247], ["O", 0.9456, 0.8173, 0.201], ["Mg", 0.121, 0.7495, 0.9092], ["Mg", 0.0289, 0.133, 0.4336], ["Mg", 0.6696, 0.3007, 0.8517], ["O", 0.001, 0.7745, 0.7756], ["O", 0.602, 0.6185, 0.9663], ["Mg", 0.7415, 0.2355, 0.4485], ["O", 0.8466, 0.9676, 0.6838], ["Al", 0.7967, 0.1025, 0.9347], ["O", 0.8482, 0.654, 0.0493], ["O", 0.1069, 0.676, 0.0662], ["O", 0.7024, 0.0662, 0.4979], ["O", 0.236, 0.4733, 0.2288], ["O", 0.3115, 0.506, 0.9956], ["O", 0.7993, 0.4241, 0.4506], ["Mg", 0.3467, 0.9068, 0.017], ["O", 0.5166, 0.4769, 0.4586], ["O", 0.1404, 0.8368, 0.5482], ["O", 0.5986, 0.2436, 0.3145], ["Mg", 0.5038, 0.3078, 0.4416], ["Al", 0.3621, 0.4464, 0.1328], ["Mg", 0.8107, 0.6237, 0.4429], ["O", 0.934, 0.1763, 0.9807], ["Al", 0.7455, 0.3474, 0.0886], ["O", 0.2202, 0.2038, 0.8429], ["O", 0.0405, 0.5412, 0.6394], ["O", 0.3814, 0.9875, 0.4467], ["O", 0.6907, 0.2073, 0.0253], ["Mg", 0.0338, 0.0317, 0.0057], ["Mg", 0.3107, 0.2096, 0.9905], ["Al", 0.3239, 0.1251, 0.4925], ["O", 0.1726, 0.1265, 0.5373], ["Mg", 0.3671, 0.7839, 0.7641], ["Al", 0.5806, 0.7611, 0.3835], ["Al", 0.6202, 0.7213, 0.643], ["Mg", 0.9215, 0.1564, 0.6874], ["O", 0.229, 0.6762, 0.7914], ["O", 0.6748, 0.6563, 0.3234], ["O", 0.3139, 0.9572, 0.7271], ["Mg", 0.6986, 0.1571, 0.2044], ["Al", 0.9264, 0.9607, 0.2493], ["Mg", 0.9571, 0.3804, 0.5234], ["O", 0.2447, 0.6172, 0.5128], ["Mg", 0.4026, 0.9432, 0.2734], ["O", 0.9074, 0.2129, 0.5215], ["O", 0.5713, 0.8975, 0.3121], ["Mg", 0.022, 0.8039, 0.4205], ["Mg", 0.2732, 0.7846, 0.4563], ["O", 0.1462, 0.2012, 0.0605], ["Al", 0.6439, 0.9334, 0.1804], ["Mg", 0.9657, 0.6483, 0.1743], ["O", 0.0809, 0.4551, 0.8964], ["O", 0.6711, 0.8116, 0.0937], ["Mg", 0.439, 0.6332, 0.0023], ["Mg", 0.2515, 0.5077, 0.8331], ["O", 0.8695, 0.5461, 0.8014], ["O", 0.0613, 0.0321, 0.7594], ["Mg", 0.1444, 0.8232, 0.1599], ["Mg", 0.5841, 0.5075, 0.3002], ["Mg", 0.1689, 0.978, 0.6281], ["O", 0.719, 0.6088, 0.6021], ["O", 0.2985, 0.4057, 0.6964], ["O", 0.9512, 0.5838, 0.3343], ["Mg", 0.607, 0.7903, 0.9315], ["O", 0.3298, 0.8249, 0.1666], ["O", 0.6029, 0.4305, 0.7532]]}, "structure_after_r2scan": {"lattice_angstrom": [[11.181, 0.11, -0.095], [0.11, 11.416, -0.052], [-0.095, -0.052, 11.353]], "sites_fractional": [["O", 0.8925, 0.7558, 0.5293], ["Mg", 0.6901, 0.5415, 0.8478], ["O", 0.4636, 0.7019, 0.651], ["Mg", 0.1397, 0.5062, 0.066], ["O", 0.1684, 0.9174, 0.9718], ["O", 0.377, 0.1757, 0.6347], ["O", 0.4278, 0.795, 0.9274], ["O", 0.1652, 0.7367, 0.322], ["Al", 0.955, 0.9237, 0.7879], ["Mg", 0.9057, 0.515, 0.9718], ["O", 0.7072, 0.4691, 0.1808], ["O", 0.778, 0.1737, 0.786], ["O", 0.7682, 0.4127, 0.9502], ["O", 0.386, 0.0601, 0.9278], ["Mg", 0.5526, 0.1082, 0.9744], ["O", 0.1122, 0.4024, 0.4532], ["Mg", 0.6906, 0.6352, 0.1167], ["O", 0.0956, 0.2096, 0.2888], ["Al", 0.1725, 0.1133, 0.1946], ["Mg", 0.1255, 0.5618, 0.3662], ["Al", 0.9922, 0.4655, 0.7593], ["Mg", 0.9943, 0.2689, 0.1375], ["Mg", 0.2107, 0.249, 0.679], ["Mg", 0.0601, 0.2683, 0.8909], ["Mg", 0.6945, 0.9397, 0.7666], ["Al", 0.429, 0.0755, 0.7567], ["O", 0.0634, 0.0034, 0.182], ["Mg", 0.2099, 0.3296, 0.3362], ["Mg", 0.8426, 0.8266, 0.0449], ["Mg", 0.6509, 0.1433, 0.6587], ["O", 0.9033, 0.9538, 0.9345], ["O", 0.5553, 0.0603, 0.1428], ["O", 0.5235, 0.2012, 0.8159], ["O", 0.4537, 0.5611, 0.1809], ["Mg", 0.3322, 0.6721, 0.2536], ["O", 0.4311, 0.7268, 0.3919], ["O", 0.0083, 0.315, 0.7122], ["O", 0.984, 0.4451, 0.1212], ["O", 0.3169, 0.0647, 0.2067], ["Mg", 0.6635, 0.4481, 0.5793], ["Mg", 0.2154, 0.0319, 0.8512], ["O", 0.3981, 0.2969, 0.1139], ["O", 0.688, 0.7699, 0.7746], ["O", 0.7879, 0.0071, 0.2017], ["Mg", 0.8132, 0.9232, 0.5185], ["Mg", 0.4507, 0.1787, 0.2319], ["Mg", 0.8562, 0.689, 0.694], ["Mg", 0.1949, 0.4787, 0.5809], ["O", 0.6091, 0.2814, 0.5704], ["Mg", 0.1107, 0.7057, 0.6665], ["O", 0.8344, 0.2773, 0.203], ["O", 0.6354, 0.8209, 0.52], ["O", 0.5522, 0.0024, 0.688], ["Mg", 0.8614, 0.44, 0.2818], ["O", 0.6788, 0.9998, 0.9241], ["Mg", 0.4677, 0.3274, 0.703], ["O", 0.9557, 0.9667, 0.402], ["O", 0.3536, 0.239, 0.3908], ["Mg", 0.5516, 0.9745, 0.5094], ["Mg", 0.4244, 0.5975, 0.5191], ["O", 0.9469, 0.8175, 0.194], ["Mg", 0.125, 0.7528, 0.9146], ["Mg", 0.0285, 0.1276, 0.4283], ["Mg", 0.671, 0.3031, 0.8512], ["O", 0.9978, 0.7764, 0.7842], ["O", 0.5964, 0.6194, 0.9678], ["Mg", 0.7368, 0.223, 0.4495], ["O", 0.844, 0.9633, 0.6861], ["Al", 0.7986, 0.1066, 0.9317], ["O", 0.8473, 0.656, 0.0444], ["O", 0.1097, 0.6751, 0.0671], ["O", 0.6991, 0.0624, 0.5047], ["O", 0.2347, 0.4698, 0.2282], ["O", 0.3107, 0.5033, 0.9961], ["O", 0.8051, 0.4279, 0.4538], ["Mg", 0.3469, 0.9139, 0.0236], ["O", 0.5221, 0.476, 0.4524], ["O", 0.1447, 0.8297, 0.5564], ["O", 0.6028, 0.2382, 0.315], ["Mg", 0.5056, 0.3093, 0.4363], ["Al", 0.3625, 0.4442, 0.1336], ["Mg", 0.8138, 0.62, 0.4467], ["O", 0.9351, 0.1794, 0.9796], ["Al", 0.7493, 0.352, 0.0869], ["O", 0.2139, 0.206, 0.8408], ["O", 0.0496, 0.5462, 0.6465], ["O", 0.3801, 0.9881, 0.4511], ["O", 0.692, 0.2146, 0.0217], ["Mg", 0.0369, 0.0358, 0.0116], ["Mg", 0.3084, 0.2122, 0.9883], ["Al", 0.3235, 0.1265, 0.4932], ["O", 0.1708, 0.1253, 0.5352], ["Mg", 0.3642, 0.7875, 0.766], ["Al", 0.5838, 0.7658, 0.3812], ["Al", 0.616, 0.7247, 0.641], ["Mg", 0.9199, 0.1514, 0.6818], ["O", 0.2305, 0.6771, 0.7957], ["O", 0.6773, 0.6591, 0.3222], ["O", 0.3129, 0.9603, 0.7285], ["Mg", 0.7025, 0.1609, 0.197], ["Al", 0.929, 0.9566, 0.2506], ["Mg", 0.9582, 0.3679, 0.5269], ["O", 0.2536, 0.6041, 0.4962], ["Mg", 0.3957, 0.9306, 0.2836], ["O", 0.9057, 0.2049, 0.5162], ["O", 0.5711, 0.8991, 0.3082], ["Mg", 0.0231, 0.7986, 0.4268], ["Mg", 0.2735, 0.7733, 0.4628], ["O", 0.1486, 0.1903, 0.0617], ["Al", 0.6451, 0.9378, 0.1799], ["Mg", 0.965, 0.6487, 0.1724], ["O", 0.0781, 0.4528, 0.8944], ["O", 0.6713, 0.8165, 0.0914], ["Mg", 0.4317, 0.6379, 0.0071], ["Mg", 0.2489, 0.5077, 0.8328], ["O", 0.8658, 0.5473, 0.798], ["O", 0.0593, 0.0328, 0.7533], ["Mg", 0.1422, 0.8211, 0.1635], ["Mg", 0.5874, 0.5125, 0.298], ["Mg", 0.1706, 0.9779, 0.6246], ["O", 0.7134, 0.6102, 0.6008], ["O", 0.2969, 0.4046, 0.6976], ["O", 0.9516, 0.5866, 0.3317], ["Mg", 0.6023, 0.7876, 0.9321], ["O", 0.3281, 0.8195, 0.1658], ["O", 0.6024, 0.4307, 0.7506]]}, "run_times": ["r²SCAN and HSE06 on the channel's crystal in our DFT code (8 atoms): 227 s on 16 vCPUs (AMD EPYC).", "melt, quench and vibrations of the glass with PET-MAD, 6 runs (126 atoms): 2,616 to 4,400 s each on 4 vCPUs (AMD EPYC).", "r²SCAN relaxation of the glass in our DFT code, 6 runs (126 atoms): 61 to 354 s each on 16 vCPUs (AMD EPYC, Intel Xeon).", "levels of the glass in our DFT code, once with HSE06 and twice with dielectric-dependent PBE0, 6 runs (126 atoms): 252 to 393 s each on 16 vCPUs (AMD EPYC, Intel Xeon).", "melt and quench of the insulator on the channel with PET-MAD, 10 runs (251 atoms): 642 to 1,968 s each on 16 vCPUs (AMD EPYC, Intel Xeon).", "r²SCAN relaxation of the stack in our DFT code, 10 runs (251 atoms): 176 to 563 s each on 16 vCPUs (AMD EPYC, Intel Xeon)."]}